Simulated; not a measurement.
{"formula": "Tl2O", "space_group": "R-3m", "property": "relaxed structure and ground state", "method": {"name": "rVV10", "program": "VASP 6.6.1", "in_general": "The crystal is relaxed with density functional theory in VASP, a plane-wave PAW code, using rVV10, a nonlocal van der Waals functional, with spin. DFT starts from a learned potential's guess (PET-MAD or PET-OMat) where that lies near the starting structure, and from the starting structure too where the guess goes far. A few collinear magnetic orders are tried wherever a moment survives, and the relaxation keeps the starting symmetry unless such an order lowers it. All this is at 0 K, for perfectly ordered crystals, without zero-point energy, spin–orbit coupling or a Hubbard U. VASP gives the energies, forces and stresses, and our own optimiser moves the atoms and the cell, with the stress corrected for the finite cutoff.", "caveats": ["Spin–orbit coupling, which is left out, may narrow or close this gap. In our tests on 202 insulators with thallium, pooled over methods from PBE and r²SCAN to hybrids and G₀W₀, it took 0.15 eV off the gap in the median, and up to 1.0."]}, "structure": {"cell": {"a": 3.618, "c": 38.122}, "sites": [["Tl", "6c", 0, 0, 0.1231], ["Tl", "6c", 0, 0, 0.29], ["O", "6c", 0, 0, 0.4167]], "relaxed_in": "rVV10", "starting_structure": "a measured one from the Crystallography Open Database", "before_relaxation": {"space_group": "R-3m", "cell": {"a": 3.516, "c": 37.84}, "sites": [["Tl", "6c", 0, 0, 0.123], ["Tl", "6c", 0, 0, 0.29], ["O", "6c", 0, 0, 0.417]]}}, "values": {"volume_Å3_per_atom": 24.01, "density_g_per_cm3": 9.79, "formation_energy_eV_per_atom": -0.676, "band_gap_eV": 0.39, "least_direct_gap_eV": 0.43, "magnetic_order": "none"}, "measured": ["Measured at an unlisted temperature: a = 3.516 Å and c = 37.840 Å (Sabrowsky, Zeitschrift für anorganische und allgemeine Chemie 381, 266, 1971; COD 1528007). The relaxed volume is 6.7% larger. In the measured cell, the relaxed fractional coordinates put every atom within 0.02 Å of its measured place."], "notes_on_the_results": {"notes": ["Relaxed Tl₂O: space group R-3m, 6 atoms in the primitive cell, 24.01 Å³ per atom, 9.79 g/cm³", "Neighbours: Tl1 has 3 O at 2.58 Å [TlO₃ trigonal pyramid]. Tl2 has 3 O at 2.59 Å [TlO₃ trigonal pyramid]. O has 6 Tl (3 at 2.58 and 3 at 2.59 Å) [OTl₆ octahedron]. The shortest Tl–Tl distance is 3.62 Å.", "The strongest bonds, judged by their lengths, form layers, and the shortest contact between those is Tl–Tl at 3.91 Å.", "Formation energy: −0.676 eV per atom, from hcp Tl (space group P6_3/mmc) and O₂ molecules.", "Magnetism: no moments survive from a start with parallel spins.", "Band gap (rVV10): 0.39 eV, indirect, from Γ to the zone-boundary point k = (0.5, 0, 0.5). The least direct gap is 0.43 eV, at Γ. Spin–orbit coupling, which is left out, may narrow or close this gap. In our tests on 202 insulators with thallium, pooled over methods from PBE and r²SCAN to hybrids and G₀W₀, it took 0.15 eV off the gap in the median, and up to 1.0. Here k is in the reciprocal axes of the conventional cell."]}, "run_times": {"this_calculation": ["VASP, rVV10 single point (6 atoms, 49 k-points, spin-polarised, light settings): 27 s on 16 vCPUs (AMD EPYC).", "The learned potential PET-OMat, finite-difference Hessian to precondition DFT's relaxation, 2 runs (6 atoms): 8 to 17 s each on 4 vCPUs (AMD EPYC).", "VASP, rVV10 relaxation, 2 runs (6 atoms): 86 s (128 k-points, 3 steps) and 2.0 min (100 k-points, 5 steps) on 16 vCPUs (AMD EPYC).", "VASP, rVV10 single point with band energies (6 atoms, 128 k-points, bands at 161 k-points): 73 s on 16 vCPUs (AMD EPYC).", "Together these used 83 vCPU-minutes."]}}